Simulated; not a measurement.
{"material": "amorphous SiO₂/largely crystalline HfO₂ with an oxide layer of 50% La and 50% Pr", "family": "dipole layers between amorphous silica and largely crystalline hafnia", "design": {"dopant": "Pr", "codopant": "La", "share": 50}, "added_cations_1e14_per_cm2": {"La": 3.63, "Pr": 3.63}, "method": "Learned potentials made this structure. NEP89 quenched the two films, and PET-MAD relaxed them, and then, with every mass set to 25 u, melted the middle of the stack at 5000 K, held it at 3200 K for 4.5 ps, cooled it to 1400 K in 9 ps and then to 100 K, and relaxed it. r²SCAN in our DFT code at 500 eV (PAW, Γ point, dipole correction) then relaxed it for up to 12 steps, towards 0.12 eV/Å. Atoms tagged 0 stayed where the potentials put them, and those tagged 2 moved as one body. The undoped stacks' and crystalline oxides' values were calculated beforehand in our DFT code, with the same PAW files. A threshold shift is the vacuum step of a blank, which is the same stack with a layer of HfO₂, less this stack's. The learned potential is poor for open 4f shells, so it melted La in place of Pr, and only the DFT relaxation tells the two apart. There Pr is trivalent, with its 4f electrons held in the core, so their levels are left out of the gap.", "check_against_measurements": "This method missed its check: for six elements, differences between mean shifts were 0.32 V off, where 0.25 was allowed and predicting no change gives 0.44. That supports a large change's direction, and not its size. The other quantities are unchecked. No measured shift was compared for Pr.", "limits": "There is no silicon channel, gate metal or fixed charge, and the layer was put at the interface by hand. The potentials have no explicit long-range electrostatics. PET-MAD's energies favour large dipoles more than r²SCAN's do, so it probably exaggerates differences between layers. The slab's free faces can set its gap. The melt's height is fixed by an assumed volume for each oxide, which the added thickness mostly repeats.", "note": "This is one small glass. Its step scatters from glass to glass by 0.6 to 1.2 V, depending on the layer, so only the mean of many is a prediction. A state's shares are as our DFT code divides it among the atoms, and another division would give other shares.", "caution": "Some of these results are doubtful; see the notes after them.", "zero_of_the_shifts": "The blank only adds HfO₂ to HfO₂, which should shift nothing, yet its vacuum step lies 0.26 ± 0.05 V from that of the stack with no layer, for an unknown cause. So the zero of these shifts is unsure by about that much, and those from the blank were mostly more negative than the measured ones.", "threshold_shift_of_all_cells_V": {"mean": -0.665, "standard_error": 0.074, "cells": 126, "mean_from_the_stack_with_no_layer": -0.4}, "r2SCAN": {"vacuum_step_hafnia_less_silica_eV": -1.918, "slab_gap_eV": 3.737, "highest_filled_state_shares": {"Si": 0.0, "O": 0.94, "Hf": 0.02, "La": 0.01, "Pr": 0.03}, "lowest_empty_state_shares": {"Si": 0.0, "O": 0.39, "Hf": 0.61, "La": 0.0, "Pr": 0.0}, "threshold_shift_V": 0.224, "largest_force_left_eV_per_angstrom": 0.809, "dopants": {"La": {"effective_coordination_number": 5.41, "oxygen_bond_angstrom": 2.418, "share_of_its_oxygens_on_Si": 0.53, "share_of_its_oxygens_on_Hf": 0.47}, "Pr": {"effective_coordination_number": 6.04, "oxygen_bond_angstrom": 2.45, "share_of_its_oxygens_on_Si": 0.7, "share_of_its_oxygens_on_Hf": 0.35}}, "Si_O_Si_bridges": 40, "oxygens_on_one_Si": 17, "O_O_bonds": 0}, "structure_from_the_learned_potentials": {"cell_angstrom": [10.5, 10.5, 30.0], "elements": "Si O O O O O Si O O O O O Si Si O Si O O O Si O O O Si O Si Si Si O O Si Si O Si Si Si O O O Si Si O Si O O Si O O O O O Si O Si O O O O Si O Si O Si O O O O O O O O O O O O O O O Hf Hf O O O O O Hf Hf Hf Hf O O O O O O O Hf O Hf Hf O Hf O Hf Hf O O O O O Hf O O O O O O Hf O O O Hf O O Hf Hf O Hf O O Hf O Hf Hf O Hf O O O O O O Hf Hf O O O O O O La O La Pr O Pr Pr Pr La O La O O O", "tags": "11011111001111111000010010000111011000100000100000101010101000101110011111122212122121211121221121222221222111211212211212111112221221221112221111111111111111111111", "positions_angstrom": [[0.81, 2.263, 11.693], [2.019, 4.596, 16.998], [5.498, 1.942, 8.027], [6.556, 5.394, 11.762], [2.751, 5.523, 13.484], [3.748, 7.222, 10.455], [2.423, 6.636, 9.685], [7.74, 9.556, 14.255], [8.62, 5.064, 6.928], [3.021, 6.167, 8.234], [4.012, 3.801, 18.666], [8.935, 6.715, 11.862], [4.686, 8.509, 10.706], [8.553, 2.744, 12.827], [10.338, 2.446, 12.986], [7.551, 2.155, 15.706], [4.027, 0.77, 12.691], [2.45, 4.68, 6.025], [6.457, 4.384, 8.256], [3.416, 8.642, 6.488], [3.221, 0.674, 7.667], [8.157, 5.69, 9.571], [1.993, 8.897, 7.284], [6.089, 3.212, 7.205], [1.889, 3.432, 11.916], [8.752, 9.887, 7.55], [2.376, 6.126, 6.719], [6.188, 8.374, 8.039], [5.011, 3.895, 6.202], [3.733, 1.701, 10.15], [2.983, 3.973, 13.021], [3.255, 0.627, 11.296], [9.232, 0.253, 6.25], [8.122, 5.501, 11.221], [6.132, 6.864, 16.83], [0.744, 7.982, 7.811], [3.233, 3.182, 8.02], [9.786, 8.64, 7.722], [1.188, 7.707, 9.346], [7.53, 5.58, 8.043], [8.826, 3.444, 6.829], [0.48, 1.343, 7.868], [0.002, 1.269, 6.308], [3.533, 9.895, 5.458], [1.715, 5.624, 10.647], [3.462, 3.5, 6.421], [7.404, 2.807, 6.357], [4.726, 8.61, 7.422], [8.807, 0.345, 8.869], [3.287, 2.171, 5.514], [8.504, 2.96, 14.571], [3.953, 1.818, 8.569], [8.053, 9.204, 17.035], [2.821, 0.724, 6.061], [4.403, 3.833, 12.24], [9.991, 2.781, 5.901], [1.658, 0.832, 11.704], [9.069, 2.975, 8.371], [5.885, 4.261, 12.747], [6.768, 6.92, 7.621], [9.789, 1.638, 8.928], [0.836, 6.633, 6.881], [8.102, 8.612, 15.509], [7.237, 9.408, 7.376], [3.637, 9.748, 10.547], [10.43, 2.07, 10.345], [0.78, 0.648, 15.005], [3.229, 7.18, 5.807], [1.272, 0.677, 5.547], [8.847, 4.111, 11.848], [8.416, 1.149, 12.366], [5.947, 8.585, 9.641], [9.161, 3.734, 18.702], [4.488, 9.082, 15.444], [9.084, 0.152, 18.891], [10.068, 5.41, 24.493], [2.01, 5.415, 24.532], [7.579, 3.667, 22.724], [2.6, 1.806, 18.664], [0.862, 0.16, 24.113], [6.798, 3.295, 19.701], [10.105, 3.659, 22.535], [2.012, 8.909, 24.532], [3.401, 7.053, 18.748], [4.812, 5.421, 24.474], [10.362, 0.035, 20.451], [3.443, 8.914, 22.997], [10.314, 3.749, 20.384], [2.405, 5.195, 18.801], [0.462, 8.753, 19.525], [4.814, 1.921, 24.475], [8.817, 8.969, 20.917], [10.104, 7.161, 22.536], [4.853, 7.166, 22.515], [3.475, 1.864, 16.777], [9.293, 1.959, 20.735], [8.696, 5.417, 23.02], [8.475, 7.133, 19.04], [8.695, 1.917, 23.02], [0.863, 7.162, 24.114], [7.581, 7.169, 22.724], [6.104, 0.169, 24.107], [4.812, 8.919, 24.471], [4.681, 7.224, 20.371], [0.864, 3.661, 24.114], [2.324, 0.161, 22.714], [4.852, 3.664, 22.519], [1.588, 0.734, 20.036], [5.923, 8.008, 18.003], [0.697, 5.734, 19.771], [6.105, 3.668, 24.107], [8.929, 5.309, 20.896], [6.591, 0.5, 19.248], [7.252, 5.419, 24.537], [3.6, 5.391, 20.851], [2.327, 3.664, 22.717], [10.068, 8.918, 24.492], [3.817, 8.614, 17.315], [2.845, 3.056, 14.38], [2.014, 1.911, 24.532], [0.93, 1.656, 17.594], [6.105, 7.169, 24.104], [6.061, 5.686, 20.234], [5.617, 4.92, 14.214], [7.576, 9.098, 19.046], [7.678, 5.176, 19.158], [1.642, 3.398, 19.671], [3.444, 1.914, 23.0], [7.255, 1.92, 24.542], [7.577, 0.171, 22.725], [4.998, 3.799, 20.406], [7.252, 8.92, 24.538], [3.443, 5.416, 23.0], [4.866, 10.458, 20.322], [2.324, 7.164, 22.712], [8.695, 8.92, 23.018], [6.091, 8.75, 20.417], [3.892, 10.283, 18.574], [2.131, 9.184, 16.627], [4.852, 0.167, 22.518], [10.072, 1.911, 24.488], [10.103, 0.158, 22.533], [10.01, 7.257, 20.356], [7.972, 1.934, 18.583], [6.766, 5.519, 17.416], [6.807, 2.935, 12.69], [1.197, 8.47, 12.926], [8.743, 1.442, 16.616], [4.603, 6.566, 16.333], [5.301, 8.555, 12.196], [3.123, 0.458, 14.955], [4.102, 1.898, 20.636], [0.64, 6.392, 12.454], [4.546, 3.814, 16.218], [6.283, 1.468, 14.991], [6.354, 0.337, 12.948], [0.587, 2.886, 15.742], [4.571, 7.128, 13.95], [0.03, 9.921, 17.022], [3.624, 8.905, 20.94], [10.144, 9.948, 13.328], [6.998, 7.375, 15.536], [6.861, 2.883, 17.026], [9.696, 8.387, 15.274]]}, "structure_after_r2SCAN": {"cell_angstrom": [10.5, 10.5, 30.0], "elements": "Si O O O O O Si O O O O O Si Si O Si O O O Si O O O Si O Si Si Si O O Si Si O Si Si Si O O O Si Si O Si O O Si O O O O O Si O Si O O O O Si O Si O Si O O O O O O O O O O O O O O O Hf Hf O O O O O Hf Hf Hf Hf O O O O O O O Hf O Hf Hf O Hf O Hf Hf O O O O O Hf O O O O O O Hf O O O Hf O O Hf Hf O Hf O O Hf O Hf Hf O Hf O O O O O O Hf Hf O O O O O O La O La Pr O Pr Pr Pr La O La O O O", "tags": "11011111001111111000010010000111011000100000100000101010101000101110011111122212122121211121221121222221222111211212211212111112221221221112221111111111111111111111", "positions_angstrom": [[0.945, 2.094, 11.594], [2.194, 3.752, 16.505], [5.498, 1.942, 8.027], [6.709, 5.148, 11.683], [2.978, 5.179, 13.162], [3.772, 7.045, 10.45], [2.368, 6.573, 9.699], [7.835, 8.976, 13.761], [8.62, 5.064, 6.928], [3.021, 6.167, 8.234], [4.247, 2.807, 18.051], [9.102, 6.591, 11.818], [4.656, 8.382, 10.614], [8.782, 2.488, 12.671], [10.569, 2.403, 12.924], [7.748, 1.727, 15.45], [4.21, 0.472, 12.474], [2.45, 4.68, 6.025], [6.457, 4.384, 8.256], [3.416, 8.642, 6.488], [3.221, 0.674, 7.667], [8.223, 5.658, 9.538], [1.993, 8.897, 7.284], [6.089, 3.212, 7.205], [2.046, 3.242, 11.522], [8.752, 9.887, 7.55], [2.376, 6.126, 6.719], [6.188, 8.374, 8.039], [5.011, 3.895, 6.202], [3.811, 1.595, 10.12], [3.185, 3.656, 12.63], [3.337, 0.445, 11.142], [9.232, 0.253, 6.25], [8.295, 5.374, 11.162], [6.291, 6.104, 16.214], [0.744, 7.982, 7.811], [3.233, 3.182, 8.02], [9.786, 8.64, 7.722], [1.206, 7.72, 9.346], [7.53, 5.58, 8.043], [8.826, 3.444, 6.829], [0.48, 1.343, 7.868], [0.002, 1.269, 6.308], [3.533, 9.895, 5.458], [1.58, 5.636, 10.686], [3.462, 3.5, 6.421], [7.404, 2.807, 6.357], [4.726, 8.61, 7.422], [8.807, 0.345, 8.869], [3.287, 2.171, 5.514], [8.607, 2.656, 14.381], [3.953, 1.818, 8.569], [8.254, 8.307, 16.418], [2.821, 0.724, 6.061], [4.604, 3.568, 11.808], [9.991, 2.781, 5.901], [1.754, 0.646, 11.594], [9.069, 2.975, 8.371], [6.078, 3.831, 12.436], [6.768, 6.92, 7.621], [9.789, 1.638, 8.928], [0.836, 6.633, 6.881], [8.22, 7.863, 14.851], [7.237, 9.408, 7.376], [3.587, 9.573, 10.339], [10.448, 1.964, 10.341], [0.711, -0.125, 14.454], [3.229, 7.18, 5.807], [1.272, 0.677, 5.547], [9.009, 3.971, 11.782], [8.744, 0.86, 12.269], [5.977, 8.529, 9.639], [9.471, 2.833, 18.103], [4.601, 8.344, 15.003], [9.278, -0.838, 18.329], [10.32, 4.454, 23.876], [2.263, 4.46, 23.915], [7.831, 2.712, 22.107], [2.756, 0.822, 18.092], [1.115, -0.796, 23.496], [7.113, 2.336, 19.347], [10.358, 2.704, 21.919], [2.264, 7.953, 23.915], [3.624, 6.133, 18.206], [5.065, 4.466, 23.857], [10.628, -0.935, 19.834], [3.696, 7.958, 22.381], [10.559, 2.859, 19.777], [2.666, 4.274, 18.293], [0.686, 7.796, 18.926], [5.066, 0.965, 23.859], [9.054, 8.004, 20.323], [10.357, 6.206, 21.919], [5.106, 6.21, 21.899], [3.191, 0.977, 16.026], [9.522, 1.013, 20.091], [8.948, 4.462, 22.403], [8.684, 6.181, 18.413], [8.948, 0.962, 22.403], [1.116, 6.206, 23.498], [7.833, 6.214, 22.108], [6.356, -0.786, 23.491], [5.065, 7.963, 23.855], [4.948, 6.284, 19.76], [1.117, 2.705, 23.498], [2.577, -0.794, 22.097], [5.105, 2.709, 21.902], [1.866, -0.224, 19.554], [6.092, 7.208, 17.422], [0.952, 4.793, 19.234], [6.358, 2.713, 23.49], [9.127, 4.377, 20.264], [6.797, -0.43, 18.673], [7.505, 4.463, 23.92], [3.866, 4.435, 20.256], [2.58, 2.709, 22.1], [10.32, 7.962, 23.875], [3.909, 7.751, 16.8], [2.993, 2.656, 13.89], [2.267, 0.955, 23.915], [0.947, 0.678, 17.257], [6.358, 6.213, 23.488], [6.262, 4.732, 19.456], [5.764, 4.243, 13.944], [7.786, 8.147, 18.45], [7.875, 4.175, 18.389], [1.902, 2.466, 19.125], [3.697, 0.958, 22.383], [7.508, 0.965, 23.925], [7.829, -0.785, 22.109], [5.253, 2.839, 19.796], [7.505, 7.965, 23.921], [3.696, 4.461, 22.383], [5.084, 9.534, 19.726], [2.577, 6.209, 22.096], [8.947, 7.964, 22.402], [6.331, 7.819, 19.848], [4.042, 9.475, 17.982], [2.188, 8.163, 16.078], [5.104, -0.788, 21.902], [10.325, 0.955, 23.872], [10.356, -0.798, 21.916], [10.2, 6.296, 19.736], [8.256, 0.996, 18.206], [7.052, 4.821, 16.71], [7.05, 2.556, 12.274], [1.58, 8.204, 12.79], [8.811, 0.71, 16.163], [4.746, 5.85, 15.782], [5.267, 8.452, 12.098], [2.96, -0.772, 14.172], [4.347, 0.956, 20.062], [0.736, 6.034, 12.738], [4.641, 2.859, 15.644], [6.402, 1.172, 14.726], [6.54, 0.077, 12.709], [0.976, 2.087, 15.368], [4.848, 6.525, 13.427], [0.111, 9.076, 16.386], [3.865, 7.964, 20.32], [10.118, 9.358, 12.644], [7.087, 6.669, 14.873], [7.145, 2.359, 16.846], [9.77, 7.538, 14.491]]}, "notes_on_the_results": {"known_limit": "Where our DFT code holds a lanthanide's 4f shell in the core, it uses pslibrary's PAW files with an added f projector. That projector was set by agreement with VASP, so a repeat in VASP isn't wholly independent. "}, "run_times": ["melt and quench of 2 cells with the learned potential PET-MAD, 64 runs (164 atoms): 2,612 to 6,873 s each on 4 vCPUs (AMD EPYC, Intel Xeon).", "r²SCAN relaxation in our DFT code, 126 runs (164 atoms): 172 to 1,145 s each on 16 vCPUs (AMD EPYC, Intel Xeon).", "HSE06 single point in our DFT code, 4 runs (164 atoms): 485 to 807 s each on 16 vCPUs (AMD EPYC, Intel Xeon)."]}